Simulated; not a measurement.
{"formula": "In12Ga4Rh2O15", "space_group": "Pmn2_1", "property": "electric field gradients and quadrupole couplings", "method": {"name": "r²SCAN", "program": "dft", "known_error": "In our tests on 74 crystals, 83 quadrupole couplings of various elements lay typically 10% from the measured ones, and within 25% four times in five, though small ones can be far off."}, "notes": ["The gradients are for atoms at rest. Vzz is the tensor's principal value of largest size. A coupling is the size of eQVzz/h, for the isotope's tabulated quadrupole moment Q (Stone, IAEA, INDC(NDS)-0833, 2021). A site's number counts its element's sites in the structure's order.", "Spin–orbit coupling is left out, which can move the gradients at and beside In. In our tests it moved some heavy elements' by next to nothing, and Bi's in Bi₂Se₃ by over half.", "The remaining notes are on the crystal's structure and ground state.", "The gap of an oxide of Zn, Cd, In or tetravalent Sn in r²SCAN is often half the real one."], "caution": "Some of these results are doubtful; see the notes after them.", "values": {"sites": {"In1": {"Vzz_1e21_V_per_m2": -14.8, "asymmetry": 0.4, "isotope": "115In", "quadrupole_coupling_size_MHz": 276, "highest_NQR_line_MHz": 45.4}, "In2": {"Vzz_1e21_V_per_m2": -43.0, "asymmetry": 0.01, "isotope": "115In", "quadrupole_coupling_size_MHz": 802, "highest_NQR_line_MHz": 134}, "In3": {"Vzz_1e21_V_per_m2": -16.2, "asymmetry": 0.46, "isotope": "115In", "quadrupole_coupling_size_MHz": 303, "highest_NQR_line_MHz": 49.7}, "In4": {"Vzz_1e21_V_per_m2": -34.2, "asymmetry": 0.03, "isotope": "115In", "quadrupole_coupling_size_MHz": 638, "highest_NQR_line_MHz": 106}, "In5": {"Vzz_1e21_V_per_m2": -15.2, "asymmetry": 0.42, "isotope": "115In", "quadrupole_coupling_size_MHz": 283, "highest_NQR_line_MHz": 46.5}, "In6": {"Vzz_1e21_V_per_m2": -15.3, "asymmetry": 0.33, "isotope": "115In", "quadrupole_coupling_size_MHz": 286, "highest_NQR_line_MHz": 47.3}, "In7": {"Vzz_1e21_V_per_m2": -17.4, "asymmetry": 0.36, "isotope": "115In", "quadrupole_coupling_size_MHz": 324, "highest_NQR_line_MHz": 53.4}, "In8": {"Vzz_1e21_V_per_m2": -20.5, "asymmetry": 0.53, "isotope": "115In", "quadrupole_coupling_size_MHz": 382, "highest_NQR_line_MHz": 62.2}, "Ga1": {"Vzz_1e21_V_per_m2": 5.99, "asymmetry": 0.56, "Vzz_axis": "at 82° to its shortest bond (to O)", "isotope": "69Ga", "quadrupole_coupling_size_MHz": 24.8, "highest_NQR_line_MHz": 13.0}, "Ga2": {"Vzz_1e21_V_per_m2": -3.64, "asymmetry": 0.33, "Vzz_axis": "along c", "isotope": "69Ga", "quadrupole_coupling_size_MHz": 15.1, "highest_NQR_line_MHz": 7.67}, "Ga3": {"Vzz_1e21_V_per_m2": -4.98, "asymmetry": 0.35, "Vzz_axis": "along a", "isotope": "69Ga", "quadrupole_coupling_size_MHz": 20.6, "highest_NQR_line_MHz": 10.5}, "Ga4": {"Vzz_1e21_V_per_m2": -5.51, "asymmetry": 0.48, "Vzz_axis": "along a", "isotope": "69Ga", "quadrupole_coupling_size_MHz": 22.8, "highest_NQR_line_MHz": 11.8}, "Rh1": {"Vzz_1e21_V_per_m2": -2.15, "asymmetry": 0.13}, "Rh2": {"Vzz_1e21_V_per_m2": 3.77, "asymmetry": 0.12}, "O1": {"Vzz_1e21_V_per_m2": 5.36, "asymmetry": 0.81, "isotope": "17O", "quadrupole_coupling_size_MHz": 3.32, "highest_NQR_line_MHz": 0.907}, "O2": {"Vzz_1e21_V_per_m2": 3.56, "asymmetry": 0.49, "isotope": "17O", "quadrupole_coupling_size_MHz": 2.2, "highest_NQR_line_MHz": 0.634}, "O3": {"Vzz_1e21_V_per_m2": 3.2, "asymmetry": 0.16, "isotope": "17O", "quadrupole_coupling_size_MHz": 1.98, "highest_NQR_line_MHz": 0.59}, "O4": {"Vzz_1e21_V_per_m2": 4.77, "asymmetry": 0.24, "isotope": "17O", "quadrupole_coupling_size_MHz": 2.95, "highest_NQR_line_MHz": 0.875}, "O5": {"Vzz_1e21_V_per_m2": 3.24, "asymmetry": 0.46, "isotope": "17O", "quadrupole_coupling_size_MHz": 2.01, "highest_NQR_line_MHz": 0.579}, "O6": {"Vzz_1e21_V_per_m2": 4.77, "asymmetry": 0.59, "isotope": "17O", "quadrupole_coupling_size_MHz": 2.95, "highest_NQR_line_MHz": 0.836}, "O7": {"Vzz_1e21_V_per_m2": 2.52, "asymmetry": 0.25, "isotope": "17O", "quadrupole_coupling_size_MHz": 1.56, "highest_NQR_line_MHz": 0.461}, "O8": {"Vzz_1e21_V_per_m2": -5.89, "asymmetry": 0.31, "isotope": "17O", "quadrupole_coupling_size_MHz": 3.64, "highest_NQR_line_MHz": 1.07}, "O9": {"Vzz_1e21_V_per_m2": 4.63, "asymmetry": 0.33, "isotope": "17O", "quadrupole_coupling_size_MHz": 2.87, "highest_NQR_line_MHz": 0.843}, "O10": {"Vzz_1e21_V_per_m2": 5.27, "asymmetry": 0.16, "isotope": "17O", "quadrupole_coupling_size_MHz": 3.26, "highest_NQR_line_MHz": 0.974}, "O11": {"Vzz_1e21_V_per_m2": 2.59, "asymmetry": 0.88, "isotope": "17O", "quadrupole_coupling_size_MHz": 1.6, "highest_NQR_line_MHz": 0.432}}}, "structure": {"cell": {"a": 7.455, "b": 6.765, "c": 19.618}, "sites": [["In", "2a", 0, 0.0064, 0], ["In", "2a", 0, 0.2915, 0.2355], ["In", "2a", 0, 0.4789, 0.4837], ["In", "2a", 0, 0.8023, 0.252], ["In", "4b", 0.2293, 0.2246, 0.6209], ["In", "4b", 0.2352, 0.277, 0.8733], ["In", "4b", 0.2421, 0.7678, 0.865], ["In", "4b", 0.2504, 0.269, 0.1068], ["Ga", "2a", 0, 0.034, 0.7639], ["Ga", "2a", 0, 0.5155, 0.7371], ["Ga", "2a", 0, 0.5244, 0.9922], ["Ga", "2a", 0, 0.9866, 0.4912], ["Rh", "2a", 0, 0.0186, 0.1344], ["Rh", "2a", 0, 0.4896, 0.3498], ["O", "2a", 0, 0.0886, 0.6734], ["O", "2a", 0, 0.2137, 0.546], ["O", "2a", 0, 0.2891, 0.941], ["O", "2a", 0, 0.3184, 0.8014], ["O", "2a", 0, 0.7427, 0.933], ["O", "2a", 0, 0.7452, 0.7882], ["O", "2a", 0, 0.7588, 0.5487], ["O", "4b", 0.1908, 0.4998, 0.6768], ["O", "4b", 0.214, 0.522, 0.039], ["O", "4b", 0.2161, 0.9847, 0.4452], ["O", "4b", 0.2344, 0.0306, 0.8042]], "relaxed_in": "r²SCAN", "starting_structure": "a guess, made by putting other elements into another crystal's structure, and relaxing or resizing it with learned potentials"}, "ground_state": {"method": "r²SCAN", "program": "dft", "energy_above_hull_meV_per_atom": 0, "magnetic_order": "none"}, "notes_on_the_results": {"notes": ["By Löwdin's projections, Ga1's p orbital along the axis of Vzz holds 0.42 electrons, and the two across it 0.43 each on average; Ga3's p orbital along the axis of Vzz holds 0.44 electrons, and the two across it 0.43 each on average; Ga4's p orbital along the axis of Vzz holds 0.45 electrons, and the two across it 0.42 each on average. These counts move charge from anions to cations, so they compare only between sites with like neighbours, and to about 0.03 electron. In our tests an imbalance of under 0.2 electron followed the gradient poorly.", "Where the asymmetry is near 1, Vzz's sign and axis say little."]}, "run_times": {"this_property": ["r²SCAN single point with electric field gradients (66 atoms, 36 k-points): 2.0 min on 16 vCPUs (Intel Xeon).", "r²SCAN single point (66 atoms, 36 k-points): 3.0 min on 16 vCPUs (Intel Xeon).", "Together these used 82 vCPU-minutes."]}}